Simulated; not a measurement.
{"fragment": "CCHCHC(CH)CHC", "formula": "C7H4", "face": "Rh(111)", "about": "Part of a network of reactions for the thermal atomic layer deposition of Rh on itself. The slab was cut from the crystal at rev-vdW-DF2's lattice (a = 3.811 Å), and is 6.6 Å thick, with its lowest 50% of atoms held. In rev-vdW-DF2's tests of this slab with Cl, CO and an adatom, a finer k-mesh than the energies' moved an energy of adsorption by up to 0.01 eV (0.6%), a wider cell (where the site was the same) by 0.04 eV (2.1%), and more held layers by 0.06 eV (3.0%), where the percentages are of those energies' mean size. The clean slab has no moment in rev-vdW-DF2, but r²SCAN+rVV10 has a magnetic state that is 3 meV an atom lower, which isn't used.", "method": "Plane-wave PAW DFT. rev-vdW-DF2 made the structures and vibrations, from starts that learned potentials proposed, and r²SCAN+rVV10, optB88-vdW and RPBE are single points on those structures. optB88-vdW is close kin to rev-vdW-DF2, so their agreement shows little, and RPBE has no dispersion, so it binds large fragments too weakly. A star marks what is adsorbed. Each fragment is alone in its cell on a clean face, where a film that grows is crowded and rough. Energies are electronic, with no zero-point energy unless they say so. The slab is Rh64, with its lowest 32 atoms held, in a cell of 1.01 nm² by 25 Å, with a dipole correction. Its k-mesh is 2×2 shifted for structures and 3×3 shifted for energies, which are extrapolated from a Gaussian smearing of 0.2 eV. Each energy had a search for lower electronic states. rev-vdW-DF2's also tested for a magnet, and the other methods have spin only where it found one. Free molecules and solids were relaxed in rev-vdW-DF2 too, in cells and meshes of their own, and each method has one cutoff for them and the slab. Atoms count as bonded within 1.22 times the sum of their covalent radii plus 0.1 Å, and hollows of different stacking aren't told apart. Wavenumbers are with the slab held still, so by the reduced mass the stretch of a bond to one of its atoms is too low, by up to about half where that atom is much the lighter.", "search": "The learned potential PET-MAD relaxed 112 starts, which were made by docking it at random sites. It then tried 96 changes to the lowest. Another learned potential relaxed 144 more starts. DFT relaxed 5 of the proposed structures.", "known_errors": ["Against 9 binding energies of H, O and small molecules on Ru, Rh and Ir, derived from measurements, the mean absolute error was 0.33 eV (29% of the mean size) in rev-vdW-DF2, 0.49 (43%) in r²SCAN+rVV10, 0.33 (29%) in optB88-vdW and 0.29 (25%) in RPBE. In rev-vdW-DF2, all of them were too strong. RPBE's error is mostly that of NH₃ and two alkanes, which it binds too weakly or not at all. In rev-vdW-DF2, 7 differences between them of over 0.2 eV (0.61 on average) were 25% off, and 100% had the right sign. So rev-vdW-DF2 missed our pass mark (0.2 eV and 25%, with differences under 50% off and 85% right in sign). Trends between faces are barely tested. No measured case had a halogen, a precursor or a large ligand, or was on Mo or a compound.", "A random 75 early fragments were searched again, about three times as hard and from another seed. In rev-vdW-DF2 that found a state over 0.1 eV lower (3% of a mean formation energy) in 6 of them, by at most 0.8 eV. The larger ones among them had had about 50 to 65 starts on PET-MAD, where later ones have 112."], "first_starts_that_became_something_else_on_PET-MAD": {"cyclo[C(CH)CHCCCHCH]*": 9, "cyclo[C(CHC)CH(CHC)CH]*": 3, "cyclo[C(CHCHC)CH(C)CH]*": 2, "cyclo[C(CHC)CHCCHCH]*": 2, "others": 7}, "formation_energy_eV": {"reaction": "7 CH4(g) → CCHCHC(CH)CHC* + 12 H2(g)", "rev-vdW-DF2": 6.98, "r²SCAN+rVV10": 7.66, "optB88-vdW": 7.26, "RPBE": 9.65, "range": "2.67 eV, 34% of their mean size (0.68 eV without RPBE)", "signs": "agree"}, "in_rev-vdW-DF2": {"bonded": "C to 3 Rh (×2); C to 1 Rh (×4); C to 2 Rh", "bonds_to_the_slab_Å": {"C1–Rh(s)": [1.98, 2.0, 2.03], "C2–Rh(s)": [2.22], "C4–Rh(s)": [2.23], "C6–Rh(s)": [2.16], "C7–Rh(s)": [2.02, 2.03], "C9–Rh(s)": [2.31], "C11–Rh(s)": [1.99, 2.01, 2.02]}, "own_bonds_Å": {"C1–C2": 1.43, "C2–C4": 1.48, "C4–C6": 1.44, "C6–C7": 1.48, "C6–C9": 1.5, "C9–C11": 1.43}, "bader_charge_e": -0.83, "bader_charges_e": {"C1": -0.34, "C2": -0.05, "C4": -0.06, "C6": -0.05, "C7": -0.19, "C9": -0.05, "C11": -0.34}, "work_function_eV": {"clean": 5.43, "with_it": 4.61}, "d_band_centre_of_the_bonded_atoms_when_clean_eV": -1.77, "largest_move_of_a_slab_atom_Å": 0.2, "wavenumbers_cm-1": "211 226 293 323 363 404 455 474 503 518 522 537 586 617 691 738 770 775 834 857 972 1063 1091 1112 1143 1216 1283 1293 1371 2956 3034 3050 3055", "poses_and_their_eV_above_it_on_the_structures_mesh": [["C to 3 Rh (×2); C to 1 Rh (×4); C to 2 Rh", 0.0], ["C to 3 Rh (×3); C to 1 Rh (×2)", 0.08], ["C to 3 Rh (×2); C to 1 Rh (×2); C to 2 Rh", 0.3], ["C to 3 Rh (×3); C to 1 Rh (×4)", 0.3], ["C to 3 Rh (×2); C to 2 Rh; C to 1 Rh", 0.33]], "structure_Å": "C1 0.00 0.00 1.32; C2 0.73 -0.91 2.14; H3 1.52 -0.55 2.81; C4 0.35 -2.34 2.26; H5 1.06 -2.98 2.79; C6 -0.98 -2.83 2.02; C7 -2.04 -1.89 1.60; H8 -2.72 -1.51 2.39; C9 -1.47 -4.24 2.13; H10 -1.10 -4.93 2.89; C11 -2.62 -4.46 1.30; Rh(s) -1.44 -0.64 0.12; Rh(s) 1.42 -0.69 0.04; Rh(s) 0.00 1.66 0.20; Rh(s) 0.09 -2.99 0.15; Rh(s) -2.80 -2.90 0.03; Rh(s) -1.26 -5.29 0.08; Rh(s) -4.03 -5.31 0.19"}, "run_times": ["a search for a fragment's poses with the learned potential PET-MAD (75 atoms): 697 s on 16 vCPUs (Intel Xeon).", "relaxations with a learned potential, and not DFT (75 atoms): 17 s on one shared H100.", "rev-vdW-DF2 relaxation of a slab, 6 runs (64 to 75 atoms): 27 to 230 s each on 16 vCPUs (AMD EPYC, Intel Xeon).", "rev-vdW-DF2 single point on a slab, with a search for lower electronic states, 4 runs (64 to 75 atoms): 18 to 263 s each on 16 vCPUs (AMD EPYC).", "r²SCAN+rVV10 single point on a slab, with a search for lower electronic states, 2 runs (64 to 75 atoms): 101 to 512 s each on 16 vCPUs (AMD EPYC, Intel Xeon).", "optB88-vdW single point on a slab, with a search for lower electronic states, 2 runs (64 to 75 atoms): 40 to 45 s each on 16 vCPUs (AMD EPYC).", "RPBE single point on a slab, with a search for lower electronic states, 2 runs (64 to 75 atoms): 29 to 40 s each on 16 vCPUs (AMD EPYC).", "rev-vdW-DF2 force constants of an adsorbate by finite differences in the DFT code, 2 runs (75 atoms): 393 to 1,466 s each on 16 vCPUs (AMD EPYC, Intel Xeon)."]}